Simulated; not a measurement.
{"formula": "CuIBr3", "space_group": "P-1", "property": "relaxed structure and formation energy", "method": {"name": "r²SCAN+rVV10", "program": "dft", "known_error": "On crystals of molecules or chains in our tests, it missed measured formation enthalpies by 0.07 eV per atom and volumes by 3% on average. Its competing phases and elements may have used any of our builds. Put on one zero, their energies agreed within 0.13 meV per atom in nine of ten, but about one magnetic run in fifty ended in another state."}, "notes": ["The values with spin–orbit coupling rest on a further run, with no atom moved and the spins started along c. All the others leave it out.", "The hull is built from a list of measured and predicted phases of these elements, in the same method. Most of those were relaxed by a learned potential and then loosely by DFT, which in a few left the potential's cell as it was.", "In our tests the cohesive energies of 22 transition metals missed by 0.4 eV per atom on average, and a compound carries its elements' errors in proportion.", "A label such as Br1 counts that element's sites, in the structure's order.", "The formation energy is relative to fcc Cu, solid I₂ and solid Br₂.", "Our list of phases has no other structure of this formula, so none was compared.", "Its gap is called direct or indirect in the zone of the magnetic cell, which is twice as large as the crystal's primitive cell and folds its bands.", "Without a U, the gap in r²SCAN+rVV10 of a compound with moments on an open d shell can be several times too narrow.", "r²SCAN+rVV10 can choose the wrong magnetic order, or give one to a crystal that really has none."], "values": {"formation_energy_eV_per_atom": -0.212, "energy_above_hull_meV_per_atom": 70, "cohesive_energy_eV_per_atom": 2.22, "band_gap_eV": 0.29, "gap_is_direct": false, "least_direct_gap_eV": 0.51, "density_g_per_cm3": 4.44, "volume_Å3_per_atom": 32.21, "magnetic_order": "antiferromagnetic", "kind_of_order_is_decided_in_this_method": true, "net_moment_μB_per_formula_unit": 0.0, "formation_energy_with_spin_orbit_eV_per_atom": -0.214, "band_gap_with_spin_orbit_eV": 0.36, "dimensions_of_bonding": 1, "is_polar": false, "nearest_neighbours_Å": {"Cu–Br": 2.38, "I–Br": 2.58}, "neighbours": {"Cu": "5 Br (4 at 2.38 to 2.40 and 1 at 3.31 Å) [CuBr₄ square]", "I": "1 Br at 2.58 Å and 1 I at 2.94 Å (Br–I–I 143°)", "Br1": "2 Cu at 2.39 and 2.40 Å (92° apart)", "Br2": "1 I at 2.58 Å and 1 Cu at 3.31 Å (I–Br–Cu 103°)", "Br3": "2 Cu at 2.38 and 2.39 Å (92° apart)"}, "shortest_distances_of_other_pairs_Å": {"Cu–Cu": 3.43}, "lowest_mixture_of_other_formulas": [{"formula": "CuBr2", "space_group": "C2/m", "share_of_atoms": 0.6, "formation_energy_eV_per_atom": -0.422, "structure_is_from": "the Materials Project"}, {"formula": "IBr", "space_group": "Cmcm", "share_of_atoms": 0.4, "formation_energy_eV_per_atom": -0.07, "structure_is_from": "the Materials Project"}], "energy_above_that_mixture_meV_per_atom": 70}, "structure": {"cell": {"a": 6.863, "b": 6.754, "c": 7.25, "alpha": 88.33, "beta": 100.15, "gamma": 103.16}, "sites": [["Cu", "2i", 0.2477, 0.497, 0.4903], ["I", "2i", 0.3216, 0.0761, 1.0245], ["Br", "2i", 0.059, 0.7535, 0.4911], ["Br", "2i", 0.1888, 0.403, 0.0358], ["Br", "2i", 0.4523, 0.2531, 0.5457]], "relaxed_in": "r²SCAN+rVV10", "before_relaxation": {"source": "a calculated one from the Alexandria database", "space_group": "P-1", "cell": {"a": 6.954, "b": 7.055, "c": 8.36, "alpha": 95.11, "beta": 92.54, "gamma": 97.68}, "sites": [["Cu", "2i", 0.2492, 0.4994, 0.4979], ["I", "2i", 0.3211, 0.083, 0.9812], ["Br", "2i", 0.0312, 0.7393, 0.5006], ["Br", "2i", 0.1643, 0.4051, 0.016], ["Br", "2i", 0.4697, 0.2617, 0.4995]]}}, "notes_on_the_results": {"notes": ["DFT reaches this structure both by itself and after a learned potential has taken the relaxation's first steps. No distortion of lower symmetry was looked for, except any that an order of spins or orbitals brings, so the crystal may be unstable against one.", "Through its 5 Br, Cu shares edges with 2 Cu. That count leaves out I.", "The strongest bonds, judged by their lengths, form chains and separate I₂Br₂ groups, and the shortest contact between those is Br–Br at 3.12 Å. That joins two of one kind of part, and not parts of different kinds."]}, "run_times": {"relaxation_and_ground_state": ["The learned potential PET-MAD, first guess at the structure, which DFT may not use (10 atoms): 11 s on 4 vCPUs (AMD EPYC).", "r²SCAN+rVV10 single point, 36 runs (spin-polarised): from 4 s (10 atoms, 48 k-points, light settings) to 34 s (10 atoms, 144 k-points) on 16 vCPUs, summing to 8.0 min.", "r²SCAN+rVV10 single point, 2 runs (10 atoms): 16 s (48 k-points, light settings) and 29 s (24 k-points, spin-polarised) on 4 vCPUs (Intel Xeon).", "r²SCAN+rVV10 relaxation, 15 runs (spin-polarised): from 17 s (20 atoms, 72 k-points, 2 steps) to 2.0 min (20 atoms, 36 k-points, 12 steps) on 16 vCPUs, summing to 13 min.", "r²SCAN+rVV10 single point with band energies, 4 runs (20 atoms, spin-polarised): from 24 s (24 k-points, bands at 15 k-points) to 2.6 min (72 k-points, bands at 157 k-points) on 16 vCPUs (Intel Xeon), summing to 6.7 min.", "r²SCAN+rVV10+SOC single point with band energies (20 atoms, 24 k-points, bands at 15 k-points): 1.8 min on 16 vCPUs (Intel Xeon).", "Together these used 7.9 vCPU-hours."]}}